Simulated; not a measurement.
{"formula": "Ba2RuO5", "space_group": "P4/mmm", "property": "electric field gradients and quadrupole couplings", "method": {"name": "r²SCAN", "program": "dft", "known_error": "In our tests on 74 crystals, none a known magnet or with a U, 83 quadrupole couplings lay typically 10% from the measured ones, but small ones can be far off, and in four salts with nearly degenerate d orbitals Fe's Mössbauer splittings were mostly 1.6 to 3 times too large."}, "notes": ["The gradients are for atoms at rest. Vzz is the tensor's principal value of largest size. A coupling is the size of eQVzz/h, for the isotope's tabulated quadrupole moment Q (Stone, IAEA, INDC(NDS)-0833, 2021). A site's number counts its element's sites in the structure's order.", "The gradients are those of the magnetic state, whose order, uneven filling of the orbitals or slight distortion can give a site a gradient or an asymmetry that the structure's symmetry forbids. Where it makes a site's atoms differ, the largest is given. An NQR line leaves out the hyperfine field of that order, which would split it.", "The remaining notes are on the crystal's structure and ground state.", "Without a U, r²SCAN can turn an insulating oxide or halide with moments into a metal.", "r²SCAN can give a metal moments that are too large, or that the real one lacks, and can choose the wrong order."], "caution": "Some of these results are doubtful; see the notes after them.", "values": {"sites": {"Ba": {"Vzz_1e21_V_per_m2": 10.1, "asymmetry": 0.29, "isotope": "137Ba", "quadrupole_coupling_size_MHz": 57.9, "highest_NQR_line_MHz": 29.3}, "Ru": {"Vzz_1e21_V_per_m2": -1.16, "asymmetry": 0.0, "isotope": "101Ru", "quadrupole_coupling_size_MHz": 12.9, "highest_NQR_line_MHz": 3.87}, "O1": {"Vzz_1e21_V_per_m2": 10.8, "asymmetry": 0.0, "Vzz_axis": "along c (towards a neighbouring Ru)", "isotope": "17O", "quadrupole_coupling_size_MHz": 6.69, "highest_NQR_line_MHz": 2.01}, "O2": {"Vzz_1e21_V_per_m2": -3.98, "asymmetry": 0.58, "Vzz_axis": "along c", "isotope": "17O", "quadrupole_coupling_size_MHz": 2.46, "highest_NQR_line_MHz": 0.698}}}, "structure": {"cell": {"a": 5.884, "c": 3.845}, "sites": [["Ba", "2e", 0, 0.5, 0.5], ["Ru", "1a", 0, 0, 0], ["O", "1b", 0, 0, 0.5], ["O", "4j", 0.2277, 0.2277, 0]], "relaxed_in": "r²SCAN", "starting_structure": "a calculated one from the Open Quantum Materials Database"}, "ground_state": {"method": "r²SCAN", "program": "dft", "energy_above_hull_meV_per_atom": 72, "magnetic_order": "antiferromagnetic"}, "notes_on_the_results": {"notes": ["By Löwdin's projections, O1's p orbital along the axis of Vzz holds 1.48 electrons, and the two across it 1.72 each on average; O2's p orbital along the axis of Vzz holds 1.69 electrons, and the two across it 1.58 each on average. These counts move charge from anions to cations, so they compare only between sites with like neighbours, and to about 0.03 electron. In our tests such counts followed large changes of a gradient, but not always those of about 10%.", "At Ba and Ru, a coarser mesh of k-points may change the gradient by up to a quarter, or by 0.04 × 10²¹ V/m² where it is small.", "The remaining notes are on the crystal's structure and ground state.", "The ground state leaves out spin–orbit coupling, which is strong on Ru, and can change or remove the moments, and with them the order and any gap."]}, "run_times": {"this_property": ["r²SCAN single point with electric field gradients, 2 runs (16 atoms, spin-polarised): 18 s (7×7×7 k-mesh) and 26 s (9×9×9 k-mesh) on 16 vCPUs (AMD EPYC).", "r²SCAN single point (16 atoms, 7×7×7 k-mesh, spin-polarised): 24 s on 16 vCPUs (AMD EPYC).", "Together these used 18 vCPU-minutes."]}}